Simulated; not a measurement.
{"material": "amorphous Zr₀.₆Sm₀.₄O₁.₈ on 4H-SiC", "family": "amorphous insulators on GaN and silicon carbide", "design": {"channel": "4H-SiC", "host": "Zr", "guest": "Sm", "share": 0.4, "nitrogen": 0}, "what": "one periodic stack of amorphous Zr₀.₆Sm₀.₄O₁.₈ and 4H-SiC(0001), with two interfaces", "formula": "Sm14Zr21C120H24O75Si120", "method": "Quenched from the melt with the learned potential PET-MAD, and partly relaxed in r²SCAN (our DFT code) with the channel's inner planes held. The barriers use this stack's line-up, HSE06 edges for the channel, and dielectric-dependent PBE0 edges for the vibrating glass. The channel is two mirrored halves, whose backs are capped with hydrogen and face each other across a gap.", "check_against_measurements": {"summary": "Barriers for holes were compared with 18 photoemission values from three groups, mostly of simple oxides on GaN. A change of insulator within one group's values was 0.63 eV off, against 1.03 eV for predicting no change, but among the metal oxides alone it was hardly better than predicting no change. Barriers for electrons failed the same check (1.6 eV off, no better than no change), and oxynitrides, the interface's own dipole and the other properties are unchecked.", "properties": {"barrier for holes": {"bar": "missed, with an error in a change of 0.63 eV, where 0.5 was allowed and predicting no change gives 1.03", "least_change_taken_as_resolved": "0.65 eV"}}, "failed": {"barrier for electrons": "an error in a change of 1.63 eV, against a bar of 0.50 and 1.60 for predicting no change"}}, "known_limit": "Against 12 measured cases on GaN and SiC, ten of this method's conduction edges were within about 0.8 eV, as often high as low. MgO's was about 3 eV too low, and that of an oxide of Al and Ti 1.5 eV too high. So a change in the barrier for electrons between insulators was no better than predicting none. Where our DFT code holds a lanthanide's 4f shell in the core, it uses pslibrary's PAW files with an added f projector. That projector was set by agreement with VASP, so a repeat in VASP isn't wholly independent.", "caveats": ["The learned potential treated Sm as Y. DFT has Sm with its 4f shell in the core, so the edges leave out any 4f levels.", "By our own rule, a cell is partly crystallised if its cations' strongest Bragg peak is over half a perfect crystal's. Glassy ones have 0.15 to 0.4 of it, and some lie between.", "The hybrid's gaps of these glasses can miss those of real films by about 2 eV either way. Silica's is 9.9 eV against a measured 8.9 (Afanas'ev and Stesmans, 2000), and MgO's barriers on GaN are 2.3 eV for holes and 0.1 for electrons, against a measured 1.2 and 2.8 (Supardan and colleagues, 2019)."], "quench_ps": 13.8, "partly_crystallised": false, "strongest_bragg_peak_of_the_cations": 0.286, "barriers_ev": {"electrons": 0.363, "holes": 2.252}, "r2scan_gap_at_one_k_point_ev": 2.658, "largest_force_left_ev_angstrom": 0.206, "structure_from_learned_potential": {"lattice_angstrom": [[9.228, 5.328, 0.0], [-9.228, 5.328, 0.0], [0.0, 0.0, 45.511]], "sites_fractional": [["Si", 0.0017, 0.5024, 0.6022], ["Si", 0.1662, 0.8322, 0.602], ["Si", 0.0008, 0.9992, 0.6017], ["Si", 0.1667, 0.3411, 0.603], ["Si", 0.3352, 0.6695, 0.6014], ["Si", 0.334, 0.1645, 0.6029], ["Si", 0.501, 0.5036, 0.6031], ["Si", 0.6686, 0.8374, 0.6016], ["Si", 0.5001, 0.9991, 0.6022], ["Si", 0.6643, 0.3317, 0.6021], ["Si", 0.8342, 0.6685, 0.6036], ["Si", 0.8341, 0.1694, 0.6026], ["C", 0.1676, 0.6676, 0.5882], ["C", 0.3337, 0.9999, 0.5887], ["C", 0.1686, 0.1706, 0.5901], ["C", 0.3341, 0.5025, 0.5883], ["C", 0.5007, 0.8349, 0.5879], ["C", 0.4984, 0.3332, 0.5891], ["C", 0.668, 0.669, 0.589], ["C", 0.8361, 0.0029, 0.5884], ["C", 0.6657, 0.1661, 0.5886], ["C", 0.8326, 0.4997, 0.5892], ["C", 0.0008, 0.8335, 0.5882], ["C", 0.0002, 0.3357, 0.5885], ["Si", 0.1666, 0.6667, 0.5467], ["Si", 0.3334, 0.0002, 0.5469], ["Si", 0.1672, 0.1678, 0.5474], ["Si", 0.3334, 0.5003, 0.5469], ["Si", 0.5, 0.8336, 0.5466], ["Si", 0.4995, 0.3332, 0.5472], ["Si", 0.667, 0.667, 0.5473], ["Si", 0.8339, 0.0004, 0.5469], ["Si", 0.6665, 0.1665, 0.547], ["Si", 0.8331, 0.4999, 0.5473], ["Si", 0.9997, 0.833, 0.5469], ["Si", 0.0001, 0.3337, 0.547], ["C", 0.1667, 0.5, 0.5331], ["C", 0.3333, 0.8333, 0.5331], ["C", 0.1667, 1.0, 0.5331], ["C", 0.3333, 0.3333, 0.5331], ["C", 0.5, 0.6667, 0.5331], ["C", 0.5, 0.1667, 0.5331], ["C", 0.6667, 0.5, 0.5331], ["C", 0.8333, 0.8333, 0.5331], ["C", 0.6667, 1.0, 0.5331], ["C", 0.8333, 0.3333, 0.5331], ["C", 0.0, 0.6667, 0.5331], ["C", 0.0, 0.1667, 0.5331], ["Si", 0.1667, 0.5, 0.4915], ["Si", 0.3333, 0.8333, 0.4915], ["Si", 0.1667, 1.0, 0.4915], ["Si", 0.3333, 0.3333, 0.4915], ["Si", 0.5, 0.6667, 0.4915], ["Si", 0.5, 0.1667, 0.4915], ["Si", 0.6667, 0.5, 0.4915], ["Si", 0.8333, 0.8333, 0.4915], ["Si", 0.6667, 1.0, 0.4915], ["Si", 0.8333, 0.3333, 0.4915], ["Si", 0.0, 0.6667, 0.4915], ["Si", 0.0, 0.1667, 0.4915], ["C", 0.1667, 0.6667, 0.4776], ["C", 0.3333, 0.0, 0.4776], ["C", 0.1667, 0.1667, 0.4776], ["C", 0.3333, 0.5, 0.4776], ["C", 0.5, 0.8333, 0.4776], ["C", 0.5, 0.3333, 0.4776], ["C", 0.6667, 0.6667, 0.4776], ["C", 0.8333, 0.0, 0.4776], ["C", 0.6667, 0.1667, 0.4776], ["C", 0.8333, 0.5, 0.4776], ["C", 0.0, 0.8333, 0.4776], ["C", 0.0, 0.3333, 0.4776], ["Si", 0.1667, 0.6667, 0.4362], ["Si", 0.3333, 0.0, 0.4362], ["Si", 0.1667, 0.1667, 0.4362], ["Si", 0.3333, 0.5, 0.4362], ["Si", 0.5, 0.8333, 0.4362], ["Si", 0.5, 0.3333, 0.4362], ["Si", 0.6667, 0.6667, 0.4362], ["Si", 0.8333, 0.0, 0.4362], ["Si", 0.6667, 0.1667, 0.4362], ["Si", 0.8333, 0.5, 0.4362], ["Si", 0.0, 0.8333, 0.4362], ["Si", 0.0, 0.3333, 0.4362], ["C", 1.0, 0.5, 0.4225], ["C", 0.1667, 0.8333, 0.4225], ["C", 0.0, 0.0, 0.4225], ["C", 0.1667, 0.3333, 0.4225], ["C", 0.3333, 0.6667, 0.4225], ["C", 0.3333, 0.1667, 0.4225], ["C", 0.5, 0.5, 0.4225], ["C", 0.6667, 0.8333, 0.4225], ["C", 0.5, 1.0, 0.4225], ["C", 0.6667, 0.3333, 0.4225], ["C", 0.8333, 0.6667, 0.4225], ["C", 0.8333, 0.1667, 0.4225], ["Si", 1.0, 0.5, 0.3809], ["Si", 0.1667, 0.8333, 0.3809], ["Si", 0.0, 0.0, 0.3809], ["Si", 0.1667, 0.3333, 0.3809], ["Si", 0.3333, 0.6667, 0.3809], ["Si", 0.3333, 0.1667, 0.3809], ["Si", 0.5, 0.5, 0.3809], ["Si", 0.6667, 0.8333, 0.3809], ["Si", 0.5, 1.0, 0.3809], ["Si", 0.6667, 0.3333, 0.3809], ["Si", 0.8333, 0.6667, 0.3809], ["Si", 0.8333, 0.1667, 0.3809], ["C", 0.1667, 0.6667, 0.367], ["C", 0.3333, 0.0, 0.367], ["C", 0.1667, 0.1667, 0.367], ["C", 0.3333, 0.5, 0.367], ["C", 0.5, 0.8333, 0.367], ["C", 0.5, 0.3333, 0.367], ["C", 0.6667, 0.6667, 0.367], ["C", 0.8333, 0.0, 0.367], ["C", 0.6667, 0.1667, 0.367], ["C", 0.8333, 0.5, 0.367], ["C", 0.0, 0.8333, 0.367], ["C", 0.0, 0.3333, 0.367], ["H", 0.1667, 0.6667, 0.3435], ["H", 0.3333, 0.0, 0.3435], ["H", 0.1667, 0.1667, 0.3435], ["H", 0.3333, 0.5, 0.3435], ["H", 0.5, 0.8333, 0.3435], ["H", 0.5, 0.3333, 0.3435], ["H", 0.6667, 0.6667, 0.3435], ["H", 0.8333, 0.0, 0.3435], ["H", 0.6667, 0.1667, 0.3435], ["H", 0.8333, 0.5, 0.3435], ["H", 0.0, 0.8333, 0.3435], ["H", 0.0, 0.3333, 0.3435], ["Si", 0.9983, 0.4981, 0.0007], ["Si", 0.165, 0.8331, 0.9985], ["Si", 0.0029, 0.0021, 0.0008], ["Si", 0.1655, 0.3342, 0.9989], ["Si", 0.3343, 0.6674, 0.9995], ["Si", 0.3333, 0.1686, 0.9993], ["Si", 0.4978, 0.4988, 0.9997], ["Si", 0.6697, 0.8355, 0.9996], ["Si", 0.5013, 0.0021, 0.9994], ["Si", 0.668, 0.3344, 0.0001], ["Si", 0.8362, 0.668, 0.0016], ["Si", 0.8328, 0.1666, 0.0009], ["C", 0.1666, 0.6676, 0.013], ["C", 0.3328, 0.9999, 0.0123], ["C", 0.1683, 0.169, 0.0138], ["C", 0.3325, 0.5003, 0.0135], ["C", 0.5021, 0.8356, 0.0131], ["C", 0.5003, 0.3335, 0.0134], ["C", 0.6663, 0.667, 0.0133], ["C", 0.8345, 0.0007, 0.014], ["C", 0.6662, 0.1666, 0.0139], ["C", 0.8332, 0.4999, 0.0146], ["C", 0.0026, 0.8353, 0.0142], ["C", 0.9993, 0.3326, 0.0137], ["Si", 0.1667, 0.6671, 0.0549], ["Si", 0.333, 0.9997, 0.0547], ["Si", 0.1672, 0.1674, 0.0551], ["Si", 0.333, 0.4999, 0.055], ["Si", 0.5005, 0.8339, 0.055], ["Si", 0.4998, 0.3333, 0.0551], ["Si", 0.6662, 0.6667, 0.0551], ["Si", 0.8334, 0.0, 0.0554], ["Si", 0.6663, 0.1664, 0.0554], ["Si", 0.8331, 0.4997, 0.0556], ["Si", 0.001, 0.8339, 0.0555], ["Si", 0.0001, 0.3332, 0.0553], ["C", 0.1667, 0.5, 0.069], ["C", 0.3333, 0.8333, 0.069], ["C", 0.1667, 1.0, 0.069], ["C", 0.3333, 0.3333, 0.069], ["C", 0.5, 0.6667, 0.069], ["C", 0.5, 0.1667, 0.069], ["C", 0.6667, 0.5, 0.069], ["C", 0.8333, 0.8333, 0.069], ["C", 0.6667, 1.0, 0.069], ["C", 0.8333, 0.3333, 0.069], ["C", 0.0, 0.6667, 0.069], ["C", 0.0, 0.1667, 0.069], ["Si", 0.1667, 0.5, 0.1106], ["Si", 0.3333, 0.8333, 0.1106], ["Si", 0.1667, 1.0, 0.1106], ["Si", 0.3333, 0.3333, 0.1106], ["Si", 0.5, 0.6667, 0.1106], ["Si", 0.5, 0.1667, 0.1106], ["Si", 0.6667, 0.5, 0.1106], ["Si", 0.8333, 0.8333, 0.1106], ["Si", 0.6667, 1.0, 0.1106], ["Si", 0.8333, 0.3333, 0.1106], ["Si", 0.0, 0.6667, 0.1106], ["Si", 0.0, 0.1667, 0.1106], ["C", 0.1667, 0.6667, 0.1245], ["C", 0.3333, 0.0, 0.1245], ["C", 0.1667, 0.1667, 0.1245], ["C", 0.3333, 0.5, 0.1245], ["C", 0.5, 0.8333, 0.1245], ["C", 0.5, 0.3333, 0.1245], ["C", 0.6667, 0.6667, 0.1245], ["C", 0.8333, 0.0, 0.1245], ["C", 0.6667, 0.1667, 0.1245], ["C", 0.8333, 0.5, 0.1245], ["C", 0.0, 0.8333, 0.1245], ["C", 0.0, 0.3333, 0.1245], ["Si", 0.1667, 0.6667, 0.166], ["Si", 0.3333, 0.0, 0.166], ["Si", 0.1667, 0.1667, 0.166], ["Si", 0.3333, 0.5, 0.166], ["Si", 0.5, 0.8333, 0.166], ["Si", 0.5, 0.3333, 0.166], ["Si", 0.6667, 0.6667, 0.166], ["Si", 0.8333, 0.0, 0.166], ["Si", 0.6667, 0.1667, 0.166], ["Si", 0.8333, 0.5, 0.166], ["Si", 0.0, 0.8333, 0.166], ["Si", 0.0, 0.3333, 0.166], ["C", 1.0, 0.5, 0.1797], ["C", 0.1667, 0.8333, 0.1797], ["C", 0.0, 0.0, 0.1797], ["C", 0.1667, 0.3333, 0.1797], ["C", 0.3333, 0.6667, 0.1797], ["C", 0.3333, 0.1667, 0.1797], ["C", 0.5, 0.5, 0.1797], ["C", 0.6667, 0.8333, 0.1797], ["C", 0.5, 1.0, 0.1797], ["C", 0.6667, 0.3333, 0.1797], ["C", 0.8333, 0.6667, 0.1797], ["C", 0.8333, 0.1667, 0.1797], ["Si", 1.0, 0.5, 0.2213], ["Si", 0.1667, 0.8333, 0.2213], ["Si", 0.0, 0.0, 0.2213], ["Si", 0.1667, 0.3333, 0.2213], ["Si", 0.3333, 0.6667, 0.2213], ["Si", 0.3333, 0.1667, 0.2213], ["Si", 0.5, 0.5, 0.2213], ["Si", 0.6667, 0.8333, 0.2213], ["Si", 0.5, 1.0, 0.2213], ["Si", 0.6667, 0.3333, 0.2213], ["Si", 0.8333, 0.6667, 0.2213], ["Si", 0.8333, 0.1667, 0.2213], ["C", 0.1667, 0.6667, 0.2352], ["C", 0.3333, 0.0, 0.2352], ["C", 0.1667, 0.1667, 0.2352], ["C", 0.3333, 0.5, 0.2352], ["C", 0.5, 0.8333, 0.2352], ["C", 0.5, 0.3333, 0.2352], ["C", 0.6667, 0.6667, 0.2352], ["C", 0.8333, 0.0, 0.2352], ["C", 0.6667, 0.1667, 0.2352], ["C", 0.8333, 0.5, 0.2352], ["C", 0.0, 0.8333, 0.2352], ["C", 0.0, 0.3333, 0.2352], ["H", 0.1667, 0.6667, 0.2587], ["H", 0.3333, 0.0, 0.2587], ["H", 0.1667, 0.1667, 0.2587], ["H", 0.3333, 0.5, 0.2587], ["H", 0.5, 0.8333, 0.2587], ["H", 0.5, 0.3333, 0.2587], ["H", 0.6667, 0.6667, 0.2587], ["H", 0.8333, 0.0, 0.2587], ["H", 0.6667, 0.1667, 0.2587], ["H", 0.8333, 0.5, 0.2587], ["H", 0.0, 0.8333, 0.2587], ["H", 0.0, 0.3333, 0.2587], ["O", 0.8932, 0.1019, 0.7956], ["O", 0.7396, 0.5639, 0.7044], ["Sm", 0.3651, 0.5871, 0.7389], ["Zr", 0.5704, 0.4052, 0.7331], ["O", 0.7566, 0.407, 0.7474], ["Sm", 0.6794, 0.291, 0.7885], ["O", 0.1649, 0.3335, 0.9634], ["Zr", 0.1543, 0.9416, 0.7358], ["O", 0.6811, 0.6633, 0.8647], ["O", 0.5839, 0.4378, 0.7872], ["O", 0.5089, 0.4481, 0.9026], ["Zr", 0.7122, 0.9483, 0.7756], ["O", 0.7206, 0.281, 0.6929], ["O", 0.8359, 0.173, 0.6381], ["O", 0.3464, 0.3619, 0.7449], ["O", 0.6812, 0.0015, 0.9141], ["O", 0.4968, 0.9937, 0.639], ["O", 0.0892, 0.8503, 0.7753], ["O", 0.667, 0.8551, 0.6373], ["Zr", 0.2971, 0.9244, 0.7954], ["O", 0.4849, 0.1821, 0.754], ["O", 0.1542, 0.8286, 0.9614], ["O", 0.5266, 0.1914, 0.9102], ["O", 0.4813, 0.3007, 0.6941], ["O", 0.8249, 0.1586, 0.9642], ["Sm", 0.8298, 0.5004, 0.6677], ["O", 0.1307, 0.1329, 0.6877], ["Sm", 0.8769, 0.0509, 0.6684], ["Sm", 0.6734, 0.4019, 0.8846], ["Zr", 0.718, 0.8617, 0.8758], ["O", 0.0973, 0.5987, 0.9056], ["O", 0.3305, 0.1701, 0.9631], ["O", 0.8404, 0.6667, 0.6389], ["Sm", 0.9818, 0.5925, 0.8272], ["O", 0.9908, 0.4964, 0.9647], ["O", 0.3459, 0.6955, 0.694], ["O", 0.0287, 0.4256, 0.8492], ["Zr", 0.1434, 0.959, 0.6675], ["Zr", 0.6787, 0.6036, 0.8196], ["O", 0.0087, 0.4978, 0.6971], ["O", 0.332, 0.1496, 0.6405], ["O", 0.1529, 0.2338, 0.8286], ["Zr", 0.1248, 0.241, 0.7259], ["O", 0.2717, 0.0842, 0.8101], ["Sm", 0.3472, 0.3228, 0.7946], ["Sm", 0.3111, 0.0173, 0.9274], ["O", 0.8232, 0.5817, 0.9115], ["O", 0.9994, 0.8454, 0.7036], ["Zr", 0.9962, 0.6407, 0.9379], ["O", 0.1673, 0.8355, 0.638], ["Sm", 0.0084, 0.9732, 0.8017], ["Zr", 0.8744, 0.0299, 0.9365], ["Zr", 0.7652, 0.7539, 0.7185], ["O", 0.1705, 0.3643, 0.6395], ["Zr", 0.8739, 0.3294, 0.7261], ["Zr", 0.4427, 0.5547, 0.8747], ["Sm", 0.0499, 0.3397, 0.8005], ["O", 0.5779, 0.606, 0.7377], ["Zr", 0.5107, 0.8312, 0.6672], ["O", 0.3386, 0.6779, 0.6381], ["Sm", 0.6775, 0.6413, 0.9343], ["O", 0.0011, 0.0055, 0.9649], ["O", 0.2335, 0.3984, 0.8882], ["O", 0.4991, 0.7612, 0.8587], ["O", 0.6793, 0.8418, 0.963], ["O", 0.92, 0.1765, 0.7086], ["O", 0.4922, 0.4998, 0.6384], ["O", 0.3542, 0.8608, 0.9105], ["O", 0.9112, 0.4273, 0.7956], ["O", 0.9141, 0.9861, 0.8549], ["O", 0.3449, 0.6795, 0.964], ["Sm", 0.4189, 0.7161, 0.8142], ["O", 0.6748, 0.3265, 0.9644], ["O", 0.654, 0.3206, 0.6386], ["O", 0.8324, 0.8599, 0.9111], ["O", 0.2392, 0.424, 0.698], ["O", 0.2916, 0.5164, 0.7876], ["O", 0.8365, 0.8785, 0.7556], ["O", 0.5074, 0.9625, 0.7973], ["O", 0.7168, 0.1355, 0.7547], ["O", 0.45, 0.496, 0.8328], ["O", 0.0603, 0.3608, 0.7499], ["O", 0.505, 0.0079, 0.9622], ["O", 0.2173, 0.1206, 0.8992], ["Zr", 0.6795, 0.1905, 0.9342], ["Zr", 0.5322, 0.1646, 0.6709], ["O", 0.8929, 0.7379, 0.8183], ["O", 0.6945, 0.8485, 0.6914], ["O", 0.5344, 0.7024, 0.9099], ["O", 0.8211, 0.3249, 0.9036], ["O", 0.0142, 0.5118, 0.6385], ["Zr", 0.478, 0.8249, 0.9342], ["Sm", 0.3146, 0.3289, 0.9334], ["Sm", 0.3358, 0.3362, 0.666], ["O", 0.73, 0.4476, 0.8378], ["O", 0.1311, 0.0991, 0.7553], ["O", 0.4943, 0.493, 0.9636], ["O", 0.0065, 0.9944, 0.6381], ["O", 0.5315, 0.8358, 0.7481], ["Zr", 0.5089, 0.0125, 0.7366], ["O", 0.3037, 0.8828, 0.7501], ["O", 0.221, 0.7448, 0.8192], ["O", 0.8477, 0.6703, 0.9659], ["Zr", 0.1737, 0.5324, 0.6695], ["Zr", 0.0334, 0.4049, 0.8915], ["Zr", 0.1011, 0.1573, 0.8704], ["O", 0.9842, 0.1845, 0.9037], ["O", 0.649, 0.7781, 0.805], ["O", 0.3018, 0.0055, 0.6973], ["O", 0.5533, 0.005, 0.6932]]}, "structure_after_r2scan": {"lattice_angstrom": [[9.228, 5.328, 0.0], [-9.228, 5.328, 0.0], [0.0, 0.0, 45.511]], "sites_fractional": [["Si", 0.0011, 0.502, 0.6017], ["Si", 0.166, 0.8323, 0.6022], ["Si", 0.0016, 0.9985, 0.6016], ["Si", 0.1663, 0.3393, 0.6028], ["Si", 0.3336, 0.6676, 0.6007], ["Si", 0.3341, 0.1634, 0.603], ["Si", 0.5012, 0.5034, 0.6027], ["Si", 0.6667, 0.8361, 0.6014], ["Si", 0.4997, 0.999, 0.601], ["Si", 0.6659, 0.3347, 0.601], ["Si", 0.8345, 0.6707, 0.6029], ["Si", 0.833, 0.1698, 0.602], ["C", 0.1669, 0.6677, 0.5881], ["C", 0.3329, 0.9991, 0.5884], ["C", 0.1688, 0.1698, 0.59], ["C", 0.3338, 0.5014, 0.5881], ["C", 0.4996, 0.8339, 0.5875], ["C", 0.4981, 0.3332, 0.5888], ["C", 0.6674, 0.6691, 0.5886], ["C", 0.8357, 0.0024, 0.5886], ["C", 0.6655, 0.1672, 0.5881], ["C", 0.8336, 0.5017, 0.5887], ["C", 0.0016, 0.8339, 0.5879], ["C", 0.0, 0.3352, 0.5882], ["Si", 0.1665, 0.6669, 0.5467], ["Si", 0.333, 0.9999, 0.5468], ["Si", 0.1674, 0.1676, 0.5475], ["Si", 0.3333, 0.5001, 0.5469], ["Si", 0.4998, 0.8332, 0.5464], ["Si", 0.4991, 0.333, 0.5471], ["Si", 0.6668, 0.667, 0.5471], ["Si", 0.8339, 0.0002, 0.547], ["Si", 0.6664, 0.1666, 0.5467], ["Si", 0.8334, 0.5003, 0.547], ["Si", 0.0001, 0.8331, 0.5468], ["Si", 0.0001, 0.3336, 0.5469], ["C", 0.1667, 0.5, 0.5331], ["C", 0.3333, 0.8333, 0.5331], ["C", 0.1667, 1.0, 0.5331], ["C", 0.3333, 0.3333, 0.5331], ["C", 0.5, 0.6667, 0.5331], ["C", 0.5, 0.1667, 0.5331], ["C", 0.6667, 0.5, 0.5331], ["C", 0.8333, 0.8333, 0.5331], ["C", 0.6667, 1.0, 0.5331], ["C", 0.8333, 0.3333, 0.5331], ["C", 0.0, 0.6667, 0.5331], ["C", 0.0, 0.1667, 0.5331], ["Si", 0.1667, 0.5, 0.4915], ["Si", 0.3333, 0.8333, 0.4915], ["Si", 0.1667, 1.0, 0.4915], ["Si", 0.3333, 0.3333, 0.4915], ["Si", 0.5, 0.6667, 0.4915], ["Si", 0.5, 0.1667, 0.4915], ["Si", 0.6667, 0.5, 0.4915], ["Si", 0.8333, 0.8333, 0.4915], ["Si", 0.6667, 1.0, 0.4915], ["Si", 0.8333, 0.3333, 0.4915], ["Si", 0.0, 0.6667, 0.4915], ["Si", 0.0, 0.1667, 0.4915], ["C", 0.1667, 0.6667, 0.4776], ["C", 0.3333, 0.0, 0.4776], ["C", 0.1667, 0.1667, 0.4776], ["C", 0.3333, 0.5, 0.4776], ["C", 0.5, 0.8333, 0.4776], ["C", 0.5, 0.3333, 0.4776], ["C", 0.6667, 0.6667, 0.4776], ["C", 0.8333, 0.0, 0.4776], ["C", 0.6667, 0.1667, 0.4776], ["C", 0.8333, 0.5, 0.4776], ["C", 0.0, 0.8333, 0.4776], ["C", 0.0, 0.3333, 0.4776], ["Si", 0.1667, 0.6667, 0.4362], ["Si", 0.3333, 0.0, 0.4362], ["Si", 0.1667, 0.1667, 0.4362], ["Si", 0.3333, 0.5, 0.4362], ["Si", 0.5, 0.8333, 0.4362], ["Si", 0.5, 0.3333, 0.4362], ["Si", 0.6667, 0.6667, 0.4362], ["Si", 0.8333, 0.0, 0.4362], ["Si", 0.6667, 0.1667, 0.4362], ["Si", 0.8333, 0.5, 0.4362], ["Si", 0.0, 0.8333, 0.4362], ["Si", 0.0, 0.3333, 0.4362], ["C", 1.0, 0.5, 0.4225], ["C", 0.1667, 0.8333, 0.4225], ["C", 0.0, 0.0, 0.4225], ["C", 0.1667, 0.3333, 0.4225], ["C", 0.3333, 0.6667, 0.4225], ["C", 0.3333, 0.1667, 0.4225], ["C", 0.5, 0.5, 0.4225], ["C", 0.6667, 0.8333, 0.4225], ["C", 0.5, 1.0, 0.4225], ["C", 0.6667, 0.3333, 0.4225], ["C", 0.8333, 0.6667, 0.4225], ["C", 0.8333, 0.1667, 0.4225], ["Si", 1.0, 0.5, 0.3809], ["Si", 0.1667, 0.8333, 0.3809], ["Si", 0.0, 0.0, 0.3809], ["Si", 0.1667, 0.3333, 0.3809], ["Si", 0.3333, 0.6667, 0.3809], ["Si", 0.3333, 0.1667, 0.3809], ["Si", 0.5, 0.5, 0.3809], ["Si", 0.6667, 0.8333, 0.3809], ["Si", 0.5, 1.0, 0.3809], ["Si", 0.6667, 0.3333, 0.3809], ["Si", 0.8333, 0.6667, 0.3809], ["Si", 0.8333, 0.1667, 0.3809], ["C", 0.1667, 0.6667, 0.367], ["C", 0.3333, 0.0, 0.367], ["C", 0.1667, 0.1667, 0.367], ["C", 0.3333, 0.5, 0.367], ["C", 0.5, 0.8333, 0.367], ["C", 0.5, 0.3333, 0.367], ["C", 0.6667, 0.6667, 0.367], ["C", 0.8333, 0.0, 0.367], ["C", 0.6667, 0.1667, 0.367], ["C", 0.8333, 0.5, 0.367], ["C", 0.0, 0.8333, 0.367], ["C", 0.0, 0.3333, 0.367], ["H", 0.1667, 0.6667, 0.3435], ["H", 0.3333, 0.0, 0.3435], ["H", 0.1667, 0.1667, 0.3435], ["H", 0.3333, 0.5, 0.3435], ["H", 0.5, 0.8333, 0.3435], ["H", 0.5, 0.3333, 0.3435], ["H", 0.6667, 0.6667, 0.3435], ["H", 0.8333, 0.0, 0.3435], ["H", 0.6667, 0.1667, 0.3435], ["H", 0.8333, 0.5, 0.3435], ["H", 0.0, 0.8333, 0.3435], ["H", 0.0, 0.3333, 0.3435], ["Si", 0.9975, 0.4954, 0.0013], ["Si", 0.1645, 0.8304, 0.9989], ["Si", 0.0026, 0.0006, 0.0007], ["Si", 0.1637, 0.3325, 0.9999], ["Si", 0.3334, 0.665, 0.9998], ["Si", 0.3325, 0.1663, 0.9997], ["Si", 0.4959, 0.4958, 0.0001], ["Si", 0.6695, 0.8335, 0.9998], ["Si", 0.5007, 0.0003, 0.9995], ["Si", 0.6674, 0.3329, 0.0001], ["Si", 0.8373, 0.6658, 0.0017], ["Si", 0.8327, 0.1652, 0.0009], ["C", 0.166, 0.6653, 0.0133], ["C", 0.3325, 0.9979, 0.0124], ["C", 0.1676, 0.1672, 0.014], ["C", 0.3318, 0.4989, 0.0139], ["C", 0.5017, 0.8339, 0.0131], ["C", 0.4999, 0.3316, 0.0136], ["C", 0.6665, 0.6648, 0.013], ["C", 0.8343, 0.9993, 0.014], ["C", 0.6659, 0.1653, 0.0138], ["C", 0.8326, 0.4978, 0.0148], ["C", 0.0023, 0.8342, 0.0142], ["C", 0.9979, 0.3306, 0.0144], ["Si", 0.1666, 0.6666, 0.055], ["Si", 0.3329, 0.9993, 0.0548], ["Si", 0.167, 0.1669, 0.0552], ["Si", 0.3328, 0.4996, 0.0552], ["Si", 0.5005, 0.8337, 0.055], ["Si", 0.4999, 0.3329, 0.0551], ["Si", 0.6663, 0.6662, 0.055], ["Si", 0.8334, 0.9998, 0.0554], ["Si", 0.6663, 0.1662, 0.0553], ["Si", 0.8328, 0.4992, 0.0557], ["Si", 0.001, 0.8338, 0.0555], ["Si", 0.9996, 0.3327, 0.0556], ["C", 0.1667, 0.5, 0.069], ["C", 0.3333, 0.8333, 0.069], ["C", 0.1667, 1.0, 0.069], ["C", 0.3333, 0.3333, 0.069], ["C", 0.5, 0.6667, 0.069], ["C", 0.5, 0.1667, 0.069], ["C", 0.6667, 0.5, 0.069], ["C", 0.8333, 0.8333, 0.069], ["C", 0.6667, 1.0, 0.069], ["C", 0.8333, 0.3333, 0.069], ["C", 0.0, 0.6667, 0.069], ["C", 0.0, 0.1667, 0.069], ["Si", 0.1667, 0.5, 0.1106], ["Si", 0.3333, 0.8333, 0.1106], ["Si", 0.1667, 1.0, 0.1106], ["Si", 0.3333, 0.3333, 0.1106], ["Si", 0.5, 0.6667, 0.1106], ["Si", 0.5, 0.1667, 0.1106], ["Si", 0.6667, 0.5, 0.1106], ["Si", 0.8333, 0.8333, 0.1106], ["Si", 0.6667, 1.0, 0.1106], ["Si", 0.8333, 0.3333, 0.1106], ["Si", 0.0, 0.6667, 0.1106], ["Si", 0.0, 0.1667, 0.1106], ["C", 0.1667, 0.6667, 0.1245], ["C", 0.3333, 0.0, 0.1245], ["C", 0.1667, 0.1667, 0.1245], ["C", 0.3333, 0.5, 0.1245], ["C", 0.5, 0.8333, 0.1245], ["C", 0.5, 0.3333, 0.1245], ["C", 0.6667, 0.6667, 0.1245], ["C", 0.8333, 0.0, 0.1245], ["C", 0.6667, 0.1667, 0.1245], ["C", 0.8333, 0.5, 0.1245], ["C", 0.0, 0.8333, 0.1245], ["C", 0.0, 0.3333, 0.1245], ["Si", 0.1667, 0.6667, 0.166], ["Si", 0.3333, 0.0, 0.166], ["Si", 0.1667, 0.1667, 0.166], ["Si", 0.3333, 0.5, 0.166], ["Si", 0.5, 0.8333, 0.166], ["Si", 0.5, 0.3333, 0.166], ["Si", 0.6667, 0.6667, 0.166], ["Si", 0.8333, 0.0, 0.166], ["Si", 0.6667, 0.1667, 0.166], ["Si", 0.8333, 0.5, 0.166], ["Si", 0.0, 0.8333, 0.166], ["Si", 0.0, 0.3333, 0.166], ["C", 1.0, 0.5, 0.1797], ["C", 0.1667, 0.8333, 0.1797], ["C", 0.0, 0.0, 0.1797], ["C", 0.1667, 0.3333, 0.1797], ["C", 0.3333, 0.6667, 0.1797], ["C", 0.3333, 0.1667, 0.1797], ["C", 0.5, 0.5, 0.1797], ["C", 0.6667, 0.8333, 0.1797], ["C", 0.5, 1.0, 0.1797], ["C", 0.6667, 0.3333, 0.1797], ["C", 0.8333, 0.6667, 0.1797], ["C", 0.8333, 0.1667, 0.1797], ["Si", 1.0, 0.5, 0.2213], ["Si", 0.1667, 0.8333, 0.2213], ["Si", 0.0, 0.0, 0.2213], ["Si", 0.1667, 0.3333, 0.2213], ["Si", 0.3333, 0.6667, 0.2213], ["Si", 0.3333, 0.1667, 0.2213], ["Si", 0.5, 0.5, 0.2213], ["Si", 0.6667, 0.8333, 0.2213], ["Si", 0.5, 1.0, 0.2213], ["Si", 0.6667, 0.3333, 0.2213], ["Si", 0.8333, 0.6667, 0.2213], ["Si", 0.8333, 0.1667, 0.2213], ["C", 0.1667, 0.6667, 0.2352], ["C", 0.3333, 0.0, 0.2352], ["C", 0.1667, 0.1667, 0.2352], ["C", 0.3333, 0.5, 0.2352], ["C", 0.5, 0.8333, 0.2352], ["C", 0.5, 0.3333, 0.2352], ["C", 0.6667, 0.6667, 0.2352], ["C", 0.8333, 0.0, 0.2352], ["C", 0.6667, 0.1667, 0.2352], ["C", 0.8333, 0.5, 0.2352], ["C", 0.0, 0.8333, 0.2352], ["C", 0.0, 0.3333, 0.2352], ["H", 0.1667, 0.6667, 0.2587], ["H", 0.3333, 0.0, 0.2587], ["H", 0.1667, 0.1667, 0.2587], ["H", 0.3333, 0.5, 0.2587], ["H", 0.5, 0.8333, 0.2587], ["H", 0.5, 0.3333, 0.2587], ["H", 0.6667, 0.6667, 0.2587], ["H", 0.8333, 0.0, 0.2587], ["H", 0.6667, 0.1667, 0.2587], ["H", 0.8333, 0.5, 0.2587], ["H", 0.0, 0.8333, 0.2587], ["H", 0.0, 0.3333, 0.2587], ["O", 0.8635, 0.0991, 0.7945], ["O", 0.7124, 0.554, 0.7051], ["Sm", 0.3283, 0.5759, 0.7385], ["Zr", 0.5539, 0.404, 0.7341], ["O", 0.7227, 0.3751, 0.744], ["Sm", 0.6615, 0.2713, 0.7892], ["O", 0.1555, 0.3302, 0.9645], ["Zr", 0.1148, 0.9029, 0.7385], ["O", 0.6727, 0.6504, 0.8645], ["O", 0.5709, 0.4335, 0.7836], ["O", 0.5051, 0.4405, 0.9021], ["Zr", 0.6881, 0.9427, 0.7735], ["O", 0.7385, 0.2777, 0.6888], ["O", 0.8293, 0.1745, 0.6375], ["O", 0.3296, 0.3452, 0.743], ["O", 0.6801, 0.9982, 0.9144], ["O", 0.4982, 0.9938, 0.6377], ["O", 0.0689, 0.8281, 0.7803], ["O", 0.6606, 0.8518, 0.637], ["Zr", 0.2983, 0.9361, 0.7956], ["O", 0.4415, 0.1442, 0.7614], ["O", 0.1554, 0.8221, 0.962], ["O", 0.5294, 0.1868, 0.9095], ["O", 0.4814, 0.2731, 0.696], ["O", 0.824, 0.1558, 0.9643], ["Sm", 0.8342, 0.5148, 0.6689], ["O", 0.1244, 0.1252, 0.687], ["Sm", 0.8662, 0.0411, 0.6671], ["Sm", 0.6768, 0.3998, 0.882], ["Zr", 0.7118, 0.8528, 0.8762], ["O", 0.1052, 0.5861, 0.9074], ["O", 0.3286, 0.1656, 0.9637], ["O", 0.8423, 0.6766, 0.6381], ["Sm", 0.9827, 0.6118, 0.82], ["O", 0.9881, 0.4883, 0.9654], ["O", 0.3306, 0.6908, 0.6923], ["O", 0.0139, 0.4362, 0.8471], ["Zr", 0.1339, 0.9487, 0.6692], ["Zr", 0.6574, 0.5913, 0.8181], ["O", 0.0084, 0.4967, 0.6982], ["O", 0.3352, 0.1473, 0.6404], ["O", 0.13, 0.2215, 0.8282], ["Zr", 0.1129, 0.2237, 0.7253], ["O", 0.2526, 0.0742, 0.8143], ["Sm", 0.328, 0.3017, 0.7935], ["Sm", 0.3092, 0.01, 0.9267], ["O", 0.8345, 0.5805, 0.9106], ["O", 0.9718, 0.8264, 0.7026], ["Zr", 0.0022, 0.6342, 0.9385], ["O", 0.1667, 0.8353, 0.6386], ["Sm", 0.9822, 0.9668, 0.8036], ["Zr", 0.8725, 0.0263, 0.9366], ["Zr", 0.7383, 0.7464, 0.7183], ["O", 0.1691, 0.3586, 0.6391], ["Zr", 0.8628, 0.315, 0.7257], ["Zr", 0.4402, 0.5485, 0.8749], ["Sm", 0.0355, 0.338, 0.8004], ["O", 0.5518, 0.5998, 0.7372], ["Zr", 0.4971, 0.8267, 0.666], ["O", 0.3336, 0.6718, 0.6372], ["Sm", 0.6782, 0.6317, 0.9347], ["O", 0.001, 0.0037, 0.9647], ["O", 0.2271, 0.3907, 0.885], ["O", 0.4991, 0.7565, 0.8593], ["O", 0.679, 0.8394, 0.9631], ["O", 0.9072, 0.1586, 0.7101], ["O", 0.496, 0.5016, 0.6381], ["O", 0.3552, 0.8488, 0.9101], ["O", 0.9008, 0.4329, 0.7889], ["O", 0.9031, 0.9803, 0.8549], ["O", 0.3431, 0.675, 0.9642], ["Sm", 0.4073, 0.7108, 0.8147], ["O", 0.673, 0.3265, 0.9642], ["O", 0.6601, 0.3324, 0.6374], ["O", 0.831, 0.8568, 0.911], ["O", 0.2239, 0.4126, 0.6974], ["O", 0.2742, 0.5044, 0.7879], ["O", 0.8197, 0.8721, 0.7544], ["O", 0.5082, 0.9651, 0.7985], ["O", 0.6884, 0.119, 0.7505], ["O", 0.4378, 0.4887, 0.8322], ["O", 0.0571, 0.3557, 0.7481], ["O", 0.5053, 0.0051, 0.9621], ["O", 0.213, 0.1125, 0.8977], ["Zr", 0.681, 0.1898, 0.9345], ["Zr", 0.552, 0.1715, 0.6679], ["O", 0.8659, 0.7335, 0.8196], ["O", 0.6704, 0.8406, 0.6911], ["O", 0.5304, 0.6954, 0.91], ["O", 0.8224, 0.3183, 0.9032], ["O", 0.0118, 0.51, 0.638], ["Zr", 0.4792, 0.8195, 0.935], ["Sm", 0.3033, 0.3213, 0.9337], ["Sm", 0.343, 0.3352, 0.6673], ["O", 0.7112, 0.4338, 0.8329], ["O", 0.1157, 0.0793, 0.7555], ["O", 0.4875, 0.4869, 0.9642], ["O", 0.0089, 0.9919, 0.6378], ["O", 0.5055, 0.8295, 0.747], ["Zr", 0.4696, 0.9962, 0.7348], ["O", 0.2735, 0.8513, 0.7523], ["O", 0.2259, 0.7607, 0.8207], ["O", 0.8547, 0.6655, 0.9661], ["Zr", 0.165, 0.5234, 0.6685], ["Zr", 0.0307, 0.4021, 0.889], ["Zr", 0.0953, 0.15, 0.8703], ["O", 0.9858, 0.1823, 0.9039], ["O", 0.6379, 0.7711, 0.8027], ["O", 0.2661, 0.9737, 0.7037], ["O", 0.5318, 0.999, 0.6922]]}, "definitions": "The barrier for holes is the channel's valence edge less the insulator's, and that for electrons is the insulator's conduction edge less the channel's. By our own rule, the glass's valence edge passes over one filled level for every 20 anions, which in oxides usually puts it 0.2 to 0.7 eV under the highest, and with nitrogen can put it further. Its conduction edge passes over up to as many empty levels that are spread over fewer than ten atoms.", "run_times": ["r²SCAN and HSE06 on the channel's crystal in our DFT code (8 atoms): 8 s on 16 vCPUs (Intel Xeon).", "melt, quench and vibrations of the glass with PET-MAD, 6 runs (98 atoms): 1,006 to 2,335 s each on 4 vCPUs (AMD EPYC, Intel Xeon).", "r²SCAN relaxation of the glass in our DFT code, 6 runs (98 atoms): 217 to 814 s each on 16 vCPUs (Intel Xeon).", "levels of the glass in our DFT code, once with HSE06 and twice with dielectric-dependent PBE0, 6 runs (98 atoms): 356 to 635 s each on 16 vCPUs (Intel Xeon).", "melt and quench of the insulator on the channel with PET-MAD, 10 runs (278 atoms): 809 to 1,934 s each on 16 vCPUs (AMD EPYC, Intel Xeon).", "r²SCAN relaxation of the stack in our DFT code, 10 runs (374 atoms): 261 to 964 s each on 16 vCPUs (Intel Xeon)."]}